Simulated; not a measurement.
{"formula": "LaSc2MgPd4", "space_group": "R-3m", "property": "orbital make-up of the electronic states", "method": {"name": "r²SCAN, with Löwdin's projections of the states", "program": "our DFT code", "known_error": "In our tests on 61 crystals, our DFT code and VASP agreed within 0.05 eV on a centre and 1 point on a share nine times in ten, but another choice of orbitals often changes a share by 10 to 60% of itself, and typically moves a centre by 0.1 eV, or by 0.3 for an early metal's d and 0.7 for a metal's p."}, "notes": ["Our DFT code projects the states on free atoms' orbitals, made orthogonal by Löwdin's method, and our own script averages over energy, so counts and shares are approximate.", "A shell's centre is the mean energy of the middle 80% of its filled states, over all its element's atoms, and its marks are the means around their 10% and 90% points. Its count includes its share of the bonds, so a formally empty shell has one too.", "Energies are from the Fermi level, and states are counted down to −12 eV, or −17 for La 5d and Sc 3d. A shell may have gaps between its marks, so its centre is a mean and needn't be a level. Weight in a distant band can pull a mark far out, and the centre too.", "Densities of states are of both spins, and are converged to about 5%, except beside narrow peaks and in dips. Those at the Fermi level are averaged over about 0.1 eV, so beside a steep edge they take in its tail.", "The rest of the states lies in shells that aren't named, such as most elements' outer s, or in no orbital, as between the atoms. Most metals' empty p shells aren't projected on, so their neighbours' counts and shares take in part of that weight.", "The d shells of La and Sc are wide enough to take in part of the neighbours' states, so their weight in the filled states and at the Fermi level can be too high.", "The f shell of La is empty in the free atom, so its count is mixed in from other states, and its weight in the filled states and at the Fermi level depends much on the projection."], "values": {"filled_shells": {"La 5d": {"electrons_per_atom": 2.1, "centre_eV": -2.01, "lower_mark_eV": -4.2, "upper_mark_eV": -0.3}, "La 4f": {"electrons_per_atom": 0.2, "centre_eV": -1.97, "lower_mark_eV": -3.9, "upper_mark_eV": -0.2}, "Sc 3d": {"electrons_per_atom": 1.7, "centre_eV": -2.39, "lower_mark_eV": -4.5, "upper_mark_eV": -0.2}, "Pd 4d": {"electrons_per_atom": 9.4, "centre_eV": -3.51, "lower_mark_eV": -4.4, "upper_mark_eV": -2.5}}, "states_at_the_fermi_level_per_eV_per_atom": 0.66, "mean_states_per_eV_per_atom_in_ranges_from_the_fermi_level": {"−1.5 to 0 eV": 0.46, "−0.3 to 0 eV": 0.51, "0 to 0.3 eV": 0.8, "0 to 1.5 eV": 0.81}, "shares_at_the_fermi_level_percent": {"Sc 3d": 40, "La 5d": 20, "Pd 4d": 8, "La 4f": 1, "the rest": 30}, "states_at_the_fermi_level_per_eV_per_atom_of_its_element": {"La 5d": 1.07, "La 4f": 0.075, "Sc 3d": 1.06, "Pd 4d": 0.11}}, "structure": {"cell": {"a": 4.561, "c": 26.408}, "sites": [["La", "3a", 0, 0, 0], ["Sc", "6c", 0, 0, 0.2363], ["Mg", "3b", 0, 0, 0.5], ["Pd", "6c", 0, 0, 0.1305], ["Pd", "6c", 0, 0, 0.3993]], "relaxed_in": "r²SCAN", "starting_structure": "a calculated one from the Alexandria database"}, "ground_state": {"method": "r²SCAN", "program": "our DFT code", "energy_above_hull_meV_per_atom": 58, "magnetic_order": "none"}, "notes_on_the_results": {"notes": ["Within 1.5 eV of the Fermi level the density of states, per eV and atom and averaged over about 0.1 eV, is highest (1.16) at the upper end of that range. Within 1.5 eV of the Fermi level it is lowest (0.23) at −1.35 eV."]}, "run_times": {"this_property": ["Our DFT code, r²SCAN single point with density of states (8 atoms, 9×9×9 k-mesh, 17×17×17 k-mesh for the density of states): 23 s on 16 vCPUs (AMD EPYC)."]}}